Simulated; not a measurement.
{"formula": "ZnMoO4·H2O", "space_group": "C2/c", "property": "refractive index and optical absorption", "method": {"name": "r²SCAN by independent particles, moved to HSE06's gap, without excitons, local fields, phonons or spin–orbit coupling", "program": "dft", "known_error": "In our tests on 54 crystals with direct gaps over 1.2 eV, it missed the refractive index measured below the gap by 3% on average, while Abbe numbers were about a quarter too high, and absorption near the edge was often only half the measured."}, "notes": ["The onsets share the error of HSE06's gap. In our tests on 35 oxides of early transition metals to which it gave over 4 eV, HSE06's gap was always wider than the measured one, mostly an edge of absorption, by 1.0 eV on average.", "Coordinates of k are in the reciprocal axes of the conventional cell.", "The remaining notes are on the crystal's structure and ground state.", "In a wide-gap oxide of Ti, V, Nb, Ta, Mo or W, the gap in r²SCAN is typically 0 to 15% below the measured edge of absorption, by our tests."], "structure": {"cell": {"a": 7.157, "b": 8.544, "c": 8.022, "beta": 118.54}, "sites": [["Zn", "4a", 0, 0, 0], ["Mo", "4e", 0, 0.3195, 0.25], ["O", "4e", 0, 0.8725, 0.25], ["O", "8f", 0.1212, 0.2034, 0.1449], ["O", "8f", 0.2014, 0.4356, 0.4254], ["H", "8f", 0.1243, 0.1973, 0.8036]], "relaxed_in": "r²SCAN", "starting_structure": "a calculated one from the Open Quantum Materials Database"}, "values": {"refractive_index_at_long_wavelengths": 1.87, "electronic_permittivity": 3.49, "refractive_index_at_589_nm": 1.91, "refractive_index_at_589_nm_by_polarisation": {"along c": 1.87, "along b": 1.88, "perpendicular to the bc plane": 1.97}, "birefringence_at_long_wavelengths": 0.089, "birefringence_at_589_nm": 0.093, "abbe_number": 31, "onset_of_direct_absorption_at_1_per_μm_eV": 5.17, "onset_above_band_gap_eV": 0.29, "onset_of_direct_absorption_at_10_per_μm_eV": 5.4, "direct_absorption_at_589_nm_per_μm": 0, "efficiency_of_an_ideal_solar_cell_0.5_μm_thick_by_direct_absorption_percent": 0.0}, "ground_state": {"method": "r²SCAN", "program": "dft", "energy_above_hull_meV_per_atom": 9, "magnetic_order": "none"}, "notes_on_the_results": {"notes": ["Every transition is moved up by 1.24 eV, which makes the least direct gap 4.96 eV, as in HSE06. The band gap in HSE06 is 4.88 eV, and without phonons nothing is absorbed between the two.", "The transition across r²SCAN's least direct gap, at the zone-boundary point k = (0, 1, 0), is forbidden or nearly so: its Kane energy 2|p|²/m is under 0.01 eV. The first transition at that point whose mean Kane energy is 1 eV or more lies 1.14 eV higher.", "Some polarisation reaches 1 per μm at 5.11 eV, and at 5.24 eV all of them do, a spread of 0.14 eV. The first polarisation lies at 6° from c and the last along b, 90° apart.", "Up to 12 eV, the mean ε₂, smoothed by 0.1 eV, has peaks of 5.3 at 6.3 eV, 6.1 at 8.7 eV and 3.2 at 10.7 eV."]}, "run_times": {"this_property": ["HSE06 single point with band energies (18 atoms, 30 k-points, bands at 5 k-points): 17 s on 16 vCPUs (Intel Xeon).", "r²SCAN single point with independent-particle optics (18 atoms, 100 k-points, 118 bands, k·p interpolation between the k-points): 1.8 min on 4 vCPUs (Intel Xeon).", "r²SCAN single point with independent-particle optics (18 atoms, 100 k-points, 1 k-point for the optics, 40 empty bands): 54 s on 4 vCPUs (Intel Xeon).", "Together these used 15 vCPU-minutes."]}}